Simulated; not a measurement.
{"formula": "CaReO4", "space_group": "Pbcn", "property": "electric field gradients and quadrupole couplings", "method": {"name": "r²SCAN", "program": "dft", "known_error": "In our tests on 74 crystals, none a known magnet or with a U, 83 quadrupole couplings lay typically 10% from the measured ones, but small ones can be far off, and in four salts with nearly degenerate d orbitals Fe's Mössbauer splittings were mostly 1.6 to 3 times too large."}, "notes": ["The gradients are for atoms at rest. Vzz is the tensor's principal value of largest size. A coupling is the size of eQVzz/h, for the isotope's tabulated quadrupole moment Q (Stone, IAEA, INDC(NDS)-0833, 2021). A site's number counts its element's sites in the structure's order. The gradients are calculated with harder PAW data than usual, which can change the gradients at elements other than Re by about a tenth.", "Spin–orbit coupling is left out, which can move the gradients at and beside Re. In our tests it moved some heavy elements' by next to nothing, and Bi's in Bi₂Se₃ by over half.", "The gradients are those of the magnetic state, whose order, uneven filling of the orbitals or slight distortion can give a site a gradient or an asymmetry that the structure's symmetry forbids. Where it makes a site's atoms differ, the largest is given. An NQR line leaves out the hyperfine field of that order, which would split it.", "The remaining notes are on the crystal's structure and ground state.", "The magnetic orders were compared without spin–orbit coupling, which is strong on Re, and can change which is lowest.", "r²SCAN can choose the wrong magnetic order, or give one to a crystal that really has none."], "caution": "Some of these results are doubtful; see the notes after them.", "values": {"sites": {"Ca": {"Vzz_1e21_V_per_m2": -1.44, "asymmetry": 0.07, "isotope": "43Ca", "quadrupole_coupling_size_MHz": 1.43, "highest_NQR_line_MHz": 0.305}, "Re": {"Vzz_1e21_V_per_m2": 10.2, "asymmetry": 0.98, "isotope": "187Re", "quadrupole_coupling_size_MHz": 476, "highest_NQR_line_MHz": 126}, "O1": {"Vzz_1e21_V_per_m2": 3.69, "asymmetry": 0.67, "isotope": "17O", "quadrupole_coupling_size_MHz": 2.29, "highest_NQR_line_MHz": 0.639}, "O2": {"Vzz_1e21_V_per_m2": -5.32, "asymmetry": 0.18, "isotope": "17O", "quadrupole_coupling_size_MHz": 3.3, "highest_NQR_line_MHz": 0.982}}}, "structure": {"cell": {"a": 5.233, "b": 12.43, "c": 4.997}, "sites": [["Ca", "4c", 0, 0.1548, 0.25], ["Re", "4c", 0, 0.4166, 0.25], ["O", "8d", 0.2093, 0.4586, 0.5278], ["O", "8d", 0.2025, 0.3171, 0.0937]], "relaxed_in": "r²SCAN", "starting_structure": "a calculated one from the Alexandria database"}, "ground_state": {"method": "r²SCAN", "program": "dft", "energy_above_hull_meV_per_atom": 0, "magnetic_order": "ferromagnetic", "kind_of_order_is_decided_in_this_method": false}, "notes_on_the_results": {"notes": ["By Löwdin's projections, Re's d orbitals hold 4.67 electrons, and dxy + dx²−y² − (dxz + dyz)/2 − dz² is −0.13, with z along the axis of Vzz. These counts move charge from anions to cations, so they compare only between sites with like neighbours, and to about 0.03 electron. A positive imbalance makes Vzz more positive, but uneven p orbitals, which aren't counted, often outweigh it.", "Where the asymmetry is near 1, Vzz's sign and axis say little.", "The remaining notes are on the crystal's structure and ground state.", "The magnetic order is undecided, since the lowest states are too close to rank with confidence.", "The gap depends on the order: in r²SCAN and on the same k-points, another state, with opposed spins and no net moment, has a gap that is 0.23 eV wider.", "Without a U, the gap in r²SCAN of a compound with moments on an open d shell can be several times too narrow."]}, "run_times": {"this_property": ["r²SCAN single point with electric field gradients (24 atoms, 144 k-points, spin-polarised, 800 eV cutoff): 76 s on 16 vCPUs (Intel Xeon).", "r²SCAN single point (24 atoms, 144 k-points, spin-polarised): 37 s on 16 vCPUs (Intel Xeon).", "Together these used 30 vCPU-minutes."]}}